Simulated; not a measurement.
{"formula": "RbNaIn2Br4", "space_group": "P2/m", "property": "band gap", "method": {"name": "HSE06, without phonons or spin–orbit coupling, but for the values that name the coupling", "program": "dft", "known_error": "In our tests on 31 oxides and halides of Zn, Cd, Ga, In, Ge, Sn or Sb, HSE06's gap was nearly always narrower than the measured one, by 0.55 eV on average."}, "notes": ["Coordinates of k are in the reciprocal axes of the conventional cell."], "values": {"band_gap_eV": 2.91, "gap_type": "indirect, but nearly direct", "valence_top_at": "zone-boundary point k = (0.5, 0.5, 0)", "conduction_bottom_at": "zone-boundary point k = (0, 0, 0.5)", "least_direct_gap_eV": 2.93, "least_direct_gap_at": "zone-boundary point k = (0, 0, 0.5)", "band_gap_with_spin_orbit_eV": 2.89}, "structure": {"cell": {"a": 7.927, "b": 4.547, "c": 8.077, "beta": 108.84}, "sites": [["Rb", "1a", 0, 0, 0], ["Na", "1e", 0.5, 0.5, 0], ["In", "1f", 0, 0.5, 0.5], ["In", "1g", 0.5, 0, 0.5], ["Br", "2m", 0.2731, 0, 0.7682], ["Br", "2n", 0.2691, 0.5, 0.2414]], "relaxed_in": "r²SCAN+rVV10", "starting_structure": "a calculated one from the Alexandria database"}, "ground_state": {"method": "r²SCAN+rVV10", "program": "dft", "energy_above_hull_meV_per_atom": 83, "band_gap_eV": 2.4, "magnetic_order": "none"}, "notes_on_the_results": {"notes": ["The gap with spin–orbit coupling is HSE06's, less the 0.02 eV that the coupling takes from the gap in r²SCAN on this structure."]}, "run_times": {"this_property": ["HSE06 single point with band energies (8 atoms, 45 k-points, bands at 9 k-points): 16 s on 16 vCPUs (Intel Xeon).", "r²SCAN single point, 2 runs (8 atoms): 5 s (32 k-points) and 19 s (128 k-points) on 4 vCPUs.", "r²SCAN single point with band energies, 2 runs (8 atoms, 32 k-points): 9 s (bands at 49 k-points) and 20 s (bands at 96 k-points) on 4 vCPUs.", "r²SCAN+SOC single point with band energies (8 atoms, 32 k-points, with a search for the band edges over many further k-points): 15 s on 16 vCPUs (Intel Xeon).", "Together these used 12 vCPU-minutes.", "Of these, the runs added for a study of the band edges with spin–orbit coupling (methods run: r²SCAN, r²SCAN+SOC) used 7.5 vCPU-minutes.", "A calculation may also rest on runs that weren't added for it."]}}